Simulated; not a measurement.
{"formula": "TaNi2Ru", "space_group": "P4/mmm", "property": "magnetic ground state among collinear orders", "method": {"name": "r²SCAN", "program": "dft", "known_error": "On metals of V to Ni other than oxides and halides in our tests, it told rightly whether a magnet has a net moment or is an antiferromagnet in 82 of 96, made strong magnets' net moments 14% too large on average, and gave moments to 13 of 22 that have no magnetic order. Its competing phases and elements may have used one too. Put on one zero, their energies agreed within 0.13 meV per atom in nine of ten, but about one magnetic run in fifty ended in another state."}, "notes": ["The moments are spins alone, and a site's is that within a sphere whose radius is about 0.4 of its atom's shortest bond.", "The values with spin–orbit coupling rest on a further run, with no atom moved and the spins started along c. All the others leave it out.", "Moments that are too large can reverse the polarisation's sign, as they do in iron.", "In our tests r²SCAN made most magnetic metals' net moments too large, a few by over half. A weak moment can be several times too large, and even a large one may not be real."], "caution": "Some of these results are doubtful; see the notes after them.", "values": {"magnetic_order": "ferromagnetic", "kind_of_order_is_decided_in_this_method": false, "net_moment_μB_per_formula_unit": 0.54, "magnetisation_T": 0.12, "site_moments_μB": {"Ta": -0.05, "Ni": 0.27, "Ru": 0.14}, "spin_polarisation_at_fermi_level_percent": -55, "with_spin_orbit": {"sizes_of_spin_moments_μB": {"Ni": 0.27}, "net_spin_moment_μB_per_formula_unit": 0.55}, "without_it_on_the_same_k_points": {"sizes_of_spin_moments_μB": {"Ni": 0.27}, "net_spin_moment_μB_per_formula_unit": 0.54}, "list_of_orders": [{"order": "parallel spins", "energy_meV_per_magnetic_atom": 0}, {"order": "no moments", "energy_meV_per_magnetic_atom": 2.9}]}, "structure": {"cell": {"a": 3.67, "c": 3.826}, "sites": [["Ta", "1a", 0, 0, 0], ["Ni", "2e", 0, 0.5, 0.5], ["Ru", "1c", 0.5, 0.5, 0]], "relaxed_in": "r²SCAN", "starting_structure": "a calculated one, made by putting other elements into a structure from the Materials Project or the Crystallography Open Database and relaxing it with the learned potential PET-OMat"}, "ground_state": {"method": "r²SCAN", "program": "dft", "energy_above_hull_meV_per_atom": 0}, "notes_on_the_results": {"notes": ["By their coarse meshes of k-points, the list's energies can be several meV off.", "The polarisation is averaged over about 0.1 eV, and is negative since it favours the minority spin.", "The magnetic order is undecided, since the lowest states are too close to rank with confidence. One of them has no moments, and the values are for another. DFT often gives a metal weak moments that the real one lacks, so this one's may not be real.", "This is the lowest state found from seven collinear starts. The list's distances and energies, per Ni or Ru atom, are from rougher runs with fewer k-points, on the structure relaxed from parallel spins. With the two compared states relaxed and with the full k-points, the best other state lies 3.6 meV per Ni or Ru atom higher."]}}